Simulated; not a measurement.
{"formula": "Sr2PtO4", "space_group": "I4_1/acd", "property": "electric field gradients and quadrupole couplings", "method": {"name": "r²SCAN", "program": "dft", "known_error": "In our tests on 74 crystals, 83 quadrupole couplings of various elements lay typically 10% from the measured ones, and within 25% four times in five, though small ones can be far off."}, "notes": ["The gradients are for atoms at rest. Vzz is the tensor's principal value of largest size. A coupling is the size of eQVzz/h, for the isotope's tabulated quadrupole moment Q (Stone, IAEA, INDC(NDS)-0833, 2021). A site's number counts its element's sites in the structure's order.", "Spin–orbit coupling is left out, which can move the gradients at and beside Pt. In our tests it moved some heavy elements' by next to nothing, and Bi's in Bi₂Se₃ by over half."], "caution": "The crystal's structure or ground state is in some doubt; see the notes after the results.", "values": {"sites": {"Sr": {"Vzz_1e21_V_per_m2": 7.44, "asymmetry": 0.76, "isotope": "87Sr", "quadrupole_coupling_size_MHz": 54.8, "highest_NQR_line_MHz": 8.69}, "Pt": {"Vzz_1e21_V_per_m2": null}, "O1": {"Vzz_1e21_V_per_m2": 11.3, "asymmetry": 0.01, "Vzz_axis": "along c (towards a neighbouring Pt)", "isotope": "17O", "quadrupole_coupling_size_MHz": 6.99, "highest_NQR_line_MHz": 2.1}, "O2": {"Vzz_1e21_V_per_m2": 16.8, "asymmetry": 0.44, "Vzz_axis": "at right angles to c", "isotope": "17O", "quadrupole_coupling_size_MHz": 10.4, "highest_NQR_line_MHz": 3.02}}}, "structure": {"origin_choice": 2, "cell": {"a": 5.494, "c": 26.05}, "sites": [["Sr", "16d", 0, 0.25, 0.0499], ["Pt", "8a", 0, 0.25, 0.375], ["O", "16d", 0, 0.25, 0.2955], ["O", "16f", 0.1855, 0.4355, 0.125]], "relaxed_in": "r²SCAN", "starting_structure": "a calculated one from the Alexandria database"}, "ground_state": {"method": "r²SCAN", "program": "dft", "energy_above_hull_meV_per_atom": 12, "magnetic_order": "none"}, "notes_on_the_results": {"notes": ["In 10²¹ V/m², Vzz comes out as −12.1 (asymmetry 0.00) at Pt. That isn't given as a value, since it's what is left of large parts that cancel, on which our codes have disagreed.", "By Löwdin's projections, O1's p orbital along the axis of Vzz holds 1.47 electrons, and the two across it 1.75 each on average; O2's p orbital along the axis of Vzz holds 1.40 electrons, and the two across it 1.77 each on average. These counts move charge from anions to cations, so they compare only between sites with like neighbours, and to about 0.03 electron. In our tests such counts followed large changes of a gradient, but not always those of about 10%.", "The remaining notes are on the crystal's structure and ground state.", "In our tests on compounds of Rh, Ir, Pd, Pt or Au with oxygen or a halogen, so narrow a gap in r²SCAN was typically 45 to 65% narrower than HSE06's, which may itself be too wide."]}, "run_times": {"this_property": ["r²SCAN single point with electric field gradients (28 atoms, 100 k-points): 19 s on 4 vCPUs (AMD EPYC).", "r²SCAN single point (28 atoms, 100 k-points): 28 s on 4 vCPUs (AMD EPYC).", "Together these used 3.1 vCPU-minutes."]}}